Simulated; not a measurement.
{"formula": "Zr2Sb", "space_group": "C2/m", "property": "plasma frequency and Fermi velocity", "method": {"name": "r²SCAN", "program": "The DFT code and BoltzTraP2 26.3.1", "known_error": "In our tests on 28 metals, its plasma frequencies missed the measured ones by 13% in the median and were mostly too high, most of all in the magnets Fe and FeSn, at 1.7 and 2.6 times the measured."}, "notes": ["BoltzTraP2 interpolated the bands from 1024 irreducible k-points. The sums over the Fermi surface are at 300 K, without spin–orbit coupling. The plasma frequency is Drude's, unscreened. All electrons are taken to have one mean free path λ, which isn't calculated. Correlations that make electrons heavier are left out."], "caution": "The crystal's structure or ground state is in some doubt; see the notes after the results.", "structure": {"cell": {"a": 5.789, "b": 5.786, "c": 8.12, "beta": 90.73}, "sites": [["Zr", "4g", 0, 0.2496, 0], ["Zr", "4i", 0.2419, 0, 0.6337], ["Sb", "4i", 0.2549, 0, 0.2713]], "relaxed_in": "r²SCAN", "starting_structure": "a calculated one from the Alexandria database"}, "values": {"plasma_frequency_eV": 3.7, "rms_fermi_velocity_1e5_m_per_s": 4.86, "resistivity_times_mean_free_path_1e-16_ohm_m2": 19.2, "lowest_plasma_frequency_eV": 2.15, "highest_plasma_frequency_eV": 4.32, "resistivity_times_mean_free_path_along_best_axis_1e-16_ohm_m2": 14.6, "resistivity_times_mean_free_path_along_worst_axis_1e-16_ohm_m2": 42.3}, "ground_state": {"method": "r²SCAN", "program": "dft", "energy_above_hull_meV_per_atom": 13, "magnetic_order": "none"}, "notes_on_the_results": {"notes": ["The plasma frequency is 4.32 eV along a, 4.23 along b and 2.15 normal to the ab plane, with a root mean square of 3.70. On their own k-mesh, these sums have 0.50 states per eV and atom at the Fermi level.", "The resistivity times λ is 14.6 × 10⁻¹⁶ Ω m² at 2° from a, 15.6 along b and 42.3 at 2° from the normal to the ab plane, with a harmonic mean of 19.2.", "The remaining notes are on the crystal's structure and ground state.", "The crystal lies 13 meV per atom above another structure of this formula, one from the Materials Project in space group I4/mmm."]}, "run_times": {"this_property": ["r²SCAN single point with band energies, 5 runs (6 atoms, 384 k-points): from 8 s (bands at 150 k-points) to 26 s (bands at 1,024 k-points) on 16 vCPUs, summing to 77 s.", "BoltzTraP2, band interpolation and Boltzmann transport, 3 runs (6 atoms, 6 bands): from 4 s (150 irreducible k-points) to 8 s (1,024 irreducible k-points) on 4 vCPUs (AMD EPYC), summing to 16 s.", "Together these used 22 vCPU-minutes."]}}